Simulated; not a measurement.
{"title": "Selective deposition: the packing of a layer of HCOOH [formic acid] on bare Mo(110)", "series": [{"series": "Selective deposition: a layer of HCOOH [formic acid] on each surface", "what_changes": "the surface"}, {"series": "Selective deposition: a layer of each inhibitor on bare Mo(110)", "what_changes": "the inhibitor"}], "layer": "a layer of CHO₂ from HCOOH, held by O–Mo bonds", "equation": "HCOOH → CHO₂* + ½ H₂", "notation": "A star marks what is bound to the surface.", "method": {"slab": "The slab was cut from the bulk crystal, with 4 atomic layers. The lowest 2 are held at the bulk's places. Its pattern was then repeated in a wider cell. For this record DFT relaxed all but the 44 held atoms of the slab's 88 (Mo₈₈), in a periodic cell of 12.96 by 13.34 Å at 117° (1.54 nm²) that is 22.5 Å high.", "dft": "Plane-wave PAW DFT, with a cutoff of 540 eV (around which the plane waves fade out), a 2×2 mesh of k-points shifted from Γ by 0.5 and 0.5 of a step, Gaussian smearing of 0.2 eV and a dipole correction. Each gas is one molecule in a box, at the same cutoff. Structures were converged on r²SCAN+rVV10's own forces, nearly always to 0.04 eV/Å, and to 0.1 unless a doubt says otherwise, by our optimiser, in which a learned potential only chooses the next point. Each energy is then a single point with a search for lower electronic states, magnetic ones included. The values in optB88-vdW, rev-vdW-DF2 and RPBE are such single points on r²SCAN+rVV10's structures, and not those methods' own minima or saddles. RPBE has no dispersion term, so can put a state that dispersion binds, as it does a large adsorbed molecule, far too high.", "form": "Its form is the product of a first reaction on the clean face: scission of its O–H bond. Our rule on r²SCAN+rVV10's rates picked it as the likeliest to last, of the forms that were calculated. The hydrogen that it leaves on the face is taken to go as H₂, with no barrier calculated. The fragment may well go on to lose more, which this layer leaves out.", "search": "Molecules were added one at a time, from 1173 starts in all, which the potential PET-MAD (PET-MAD-S 1.6, learned from r²SCAN without spin), with D3(BJ) added, relaxed and ranked. The molecules could change their sites, and evenly spaced starts were tried too. The best were also annealed from 450 K with a second learned potential. At each listed coverage DFT took a few steps from the best few of each search, and relaxed the lowest. A lower packing may exist."}, "known_errors": ["This method's transition states missed our check against measurements: r²SCAN+rVV10 put 18 of 19, mostly of small molecules on silicon and metals, lower against the gas than experiments do, and was off by 0.38 eV on average (76% of their mean size, or 3.7 decades in a rate at 250 °C), and rev-vdW-DF2 by 0.30 eV (59%). A second check judged r²SCAN+rVV10's mean errors by pass marks that we fixed beforehand. Its measurements are mostly of small molecules, and its desorptions mostly of weakly bound ones, near 200 K. The 55 free-energy barriers to desorption from metals were 22% off, mostly too high, which passes, but is no better than guessing one value for all (rev-vdW-DF2 was 30% off, mostly too low, and misses). Without Au and Ag r²SCAN+rVV10's error is 32%, which would miss. The 31 on bare oxides and graphite were 18% off, which passes (rev-vdW-DF2 was 29% off, and misses). The 20 prefactors of desorption were 1.5 decades off, mostly too high, which only just passes, but is no better than guessing one value for all. The 16 free-energy barriers to a first reaction on metals were 26% off, mostly too low, which misses (rev-vdW-DF2 was 26% off, mostly too low, and misses). The 14 free-energy barriers to a layer's decomposition on metals were 51% off, mostly too high, which misses, and is no better than guessing one value for all (rev-vdW-DF2 was 50% off, and misses). The worst was four times too high, in a perfect layer that left its fragments no free site, and 3 more layers gave no value. The 10 chances that a precursor reacts at a collision were 4.2 decades off, too high in 8, which misses, and is no better than guessing one value for all (rev-vdW-DF2 was 4.0 decades off, too high in 8, and misses). About half of those references are our estimates from the dose that saturates a face, whereas the calculation is for its best site. The 12 chances that H₂ or CH₄ reacts at a collision with a metal were 1.6 decades off, too high in 12, which passes (rev-vdW-DF2 was 1.0 decades off, too high in 10, and passes). The 43 full layers' densities were 27% off, which misses. On metals the outcome was right for 42 of 43 molecules that react on heating, and 18 of 27 that leave whole, which misses. Another 5 of its slowest cases hadn't ended. No rate was checked for a precursor of Mo, Ru or Hf, on a native oxide, or for any precursor on a layer.", "Of 30 random early layers that were searched again, twice as hard and from another seed, 28 (nine on conductors) were compared in r²SCAN+rVV10, as the other two had since been given another form. The full layer's count changed in 10 (36%), by one molecule in seven and by two in three, so its density is rough. At the same coverage the mean energy of adding moved by 0.05 eV on average (4% of its mean size), either way. The first molecule's moved by over 0.1 eV in five, and by 0.69 eV (32%) at most.", "Every molecule takes one form, that of the first on the clean face, and counts only if it lies about as close to the face as that. Later reactions, such as further bonds to the face or cross-links, are left out, as are the barriers to adding each molecule. The cell holds a whole number of molecules, so the density comes in steps of 0.65 per nm². A real layer has disorder and gaps that so small a cell can't show.", "Energies are electronic ones, extrapolated to no smearing, with no zero-point, thermal or entropy terms and no spin–orbit coupling. They hold for this slab and coverage, and the slab's size wasn't varied for this case.", "These are calculated steps on ideal slabs, and no forecast of whether or where a film grows, even where the methods agree. A rule that we built on such steps called 22 of 50 published cases of selective deposition rightly (44%), where always saying “no selectivity” gets 25."], "doubts": ["Some of these results are doubtful; see the notes after them."], "coverages": {"about": "An energy of adding is the equation's, for each molecule that was added since the row before, and is negative where that is favourable. Heights are those of each molecule's top atom above the clean face's four highest heavy atoms. The hidden share and the widest opening (a circle's diameter) are of the molecules' van der Waals spheres, seen from straight above. The spacing is the mean distance to the nearest molecule's foot. Charges are Bader's, for each molecule's largest fragment. All but the energies are r²SCAN+rVV10's.", "in_order": [{"molecules": 0, "per_nm2": 0.0, "dipole_e_Å": 0.1, "work_function_eV": 4.76}, {"molecules": 1, "per_nm2": 0.7, "energy_of_adding_eV": {"r²SCAN+rVV10": -2.39, "rev-vdW-DF2": -2.19, "optB88-vdW": -2.2, "RPBE": -1.19}, "bonds_to_the_face": {"O–Mo": {"for_each_molecule": 4.0, "mean_Å": 2.16}, "C–Mo": {"for_each_molecule": 2.0, "mean_Å": 2.42}}, "heights_Å": [2.8], "spacing_Å": 13.0, "hidden_share": 0.1, "widest_opening_Å": 10.7, "charge_e": -1.32, "dipole_e_Å": 0.21, "work_function_eV": 4.63}, {"molecules": 2, "per_nm2": 1.3, "bonds_to_the_face": {"O–Mo": {"for_each_molecule": 4.0, "mean_Å": 2.15}, "C–Mo": {"for_each_molecule": 2.0, "mean_Å": 2.42}}, "heights_Å": [2.8, 2.8], "spacing_Å": 5.1, "hidden_share": 0.21, "widest_opening_Å": 8.9, "charge_e": -1.34, "dipole_e_Å": 0.3, "work_function_eV": 4.51}, {"molecules": 3, "per_nm2": 2.0, "bonds_to_the_face": {"O–Mo": {"for_each_molecule": 4.0, "mean_Å": 2.16}, "C–Mo": {"for_each_molecule": 2.0, "mean_Å": 2.42}}, "heights_Å": [2.8, 2.8, 2.8], "spacing_Å": 5.1, "hidden_share": 0.31, "widest_opening_Å": 8.9, "charge_e": -1.32, "dipole_e_Å": 0.36, "work_function_eV": 4.44}, {"molecules": 4, "per_nm2": 2.6, "bonds_to_the_face": {"O–Mo": {"for_each_molecule": 4.0, "mean_Å": 2.16}, "C–Mo": {"for_each_molecule": 2.0, "mean_Å": 2.43}}, "heights_Å": [2.8, 2.8, 2.8, 2.8], "spacing_Å": 5.1, "hidden_share": 0.41, "widest_opening_Å": 5.1, "charge_e": -1.33, "dipole_e_Å": 0.44, "work_function_eV": 4.34}, {"molecules": 6, "per_nm2": 3.9, "bonds_to_the_face": {"O–Mo": {"for_each_molecule": 3.7, "mean_Å": 2.17}, "C–Mo": {"for_each_molecule": 1.7, "mean_Å": 2.4}}, "heights_Å": [2.8, 2.8, 2.8, 2.8, 2.8, 3.9], "spacing_Å": 4.4, "hidden_share": 0.61, "widest_opening_Å": 4.3, "charge_e": -1.19, "dipole_e_Å": 0.63, "work_function_eV": 4.1}, {"molecules": 8, "per_nm2": 5.2, "bonds_to_the_face": {"O–Mo": {"for_each_molecule": 3.4, "mean_Å": 2.18}, "C–Mo": {"for_each_molecule": 1.2, "mean_Å": 2.39}}, "heights_Å": [2.8, 2.8, 2.8, 2.8, 2.8, 3.7, 3.8, 3.8], "spacing_Å": 3.9, "hidden_share": 0.79, "widest_opening_Å": 2.2, "charge_e": -1.06, "dipole_e_Å": 0.86, "work_function_eV": 3.82}, {"molecules": 10, "per_nm2": 6.5, "bonds_to_the_face": {"O–Mo": {"for_each_molecule": 2.2, "mean_Å": 2.12}, "C–Mo": {"for_each_molecule": 0.2, "mean_Å": 2.4}}, "heights_Å": [2.8, 3.8, 3.8, 3.8, 3.8, 3.8, 3.8, 3.8, 3.8, 3.8], "spacing_Å": 3.4, "hidden_share": 0.89, "widest_opening_Å": 1.5, "charge_e": -0.76, "dipole_e_Å": 1.28, "work_function_eV": 3.33}, {"molecules": 11, "per_nm2": 7.2, "is": "the full layer", "bonds_to_the_face": {"O–Mo": {"for_each_molecule": 2.0, "mean_Å": 2.1}}, "heights_Å": [3.8, 3.8, 3.8, 3.8, 3.8, 3.8, 3.8, 3.8, 3.8, 3.8, 3.8], "spacing_Å": 3.2, "hidden_share": 0.95, "widest_opening_Å": 0.6, "charge_e": -0.69, "dipole_e_Å": 1.36, "work_function_eV": 3.23}, {"molecules": 12, "per_nm2": 7.8, "is": "one more than the full layer", "bonds_to_the_face": {"O–Mo": {"for_each_molecule": 1.8, "mean_Å": 2.08}}, "heights_Å": [3.8, 3.8, 3.8, 3.8, 3.8, 3.8, 3.8, 3.8, 3.8, 3.8, 4.2, 4.3], "spacing_Å": 3.1, "hidden_share": 0.96, "widest_opening_Å": 0.8, "charge_e": -0.66, "dipole_e_Å": 0.53, "work_function_eV": 4.21}]}, "full_layer": {"criterion": "By our own criterion the layer is full once further molecules would each gain over 1.7 eV less than the first, on average. That is, roughly and within bounds of our own, how much more weakly a molecule could bind and still be taken up and stay at 200 °C.", "molecules": 11, "per_nm2": 7.2, "count_by_each_method_among_the_listed_coverages": {"r²SCAN+rVV10": 11, "rev-vdW-DF2": 11, "optB88-vdW": 11, "RPBE": 11}}, "values": [{"quantity": "the energy of adding the first molecule", "eV": {"r²SCAN+rVV10": -2.39, "rev-vdW-DF2": -2.19, "optB88-vdW": -2.2, "RPBE": -1.19}, "agreement": "The slab's 3 methods with dispersion agree on the sign, and span 0.20 eV, or 8% of r²SCAN+rVV10's value. RPBE, without dispersion, has the same sign as r²SCAN+rVV10."}, {"quantity": "the mean energy of adding a molecule, up to the full layer", "eV": {"r²SCAN+rVV10": -2.25, "rev-vdW-DF2": -2.05, "optB88-vdW": -2.16, "RPBE": -1.12}, "agreement": "The slab's 3 methods with dispersion agree on the sign, and span 0.20 eV, or 9% of r²SCAN+rVV10's value. RPBE, without dispersion, has the same sign as r²SCAN+rVV10."}], "notes": ["On a 3×3 mesh of k-points, r²SCAN+rVV10 moves the first molecule's energy by -0.02 eV (1%).", "On a 3×3 mesh of k-points, r²SCAN+rVV10 moves the full layer's mean energy by +0.00 eV (0%).", "optB88-vdW's values are less sure, since the program warned of the cell with 12 molecules (density in vacuum).", "rev-vdW-DF2's values are less sure, since the program warned of the cell with 12 molecules (density in vacuum).", "RPBE's values are less sure, since the program warned of the cell with 12 molecules (density in vacuum)."], "structure": {"about": "The full layer as r²SCAN+rVV10 relaxed it, in Å, without the hydrogens on carbon. The vacuum lies along +z.", "cell_in_the_plane": [[12.96, 0.0], [-6.1, 11.86]], "molecules": ["O 9.30 12.32 14.72; C 8.20 12.13 15.31; O 7.10 11.94 14.72", "O 11.10 4.62 14.72; C 10.97 3.51 15.30; O 10.79 2.41 14.72", "O -1.26 9.99 14.72; C -1.44 8.89 15.30; O -1.57 7.78 14.72", "O 2.81 3.29 14.71; C 1.71 3.18 15.29; O 0.62 2.92 14.71", "O 1.20 7.92 14.72; C 1.07 6.81 15.30; O 0.88 5.71 14.71", "O 5.59 3.50 14.71; C 5.39 2.40 15.29; O 5.25 1.30 14.72", "O 5.87 6.35 14.71; C 4.77 6.20 15.29; O 3.66 6.05 14.71", "O 1.92 13.23 14.72; C 1.71 12.13 15.30; O 1.51 11.03 14.72", "O 8.65 6.69 14.71; C 8.46 5.59 15.30; O 8.33 4.48 14.72", "O 4.28 11.10 14.72; C 4.14 10.00 15.29; O 3.94 8.90 14.71", "O -6.25 9.11 14.71; C -5.14 9.23 15.29; O -4.05 9.48 14.71"], "atoms_of_the_face_that_they_are_bonded_to": "Mo 6.08 6.47 12.62; Mo 4.26 11.33 12.63; Mo 3.81 8.65 12.63; Mo 3.45 5.93 12.62; Mo 8.05 1.61 12.64; Mo 1.48 10.79 12.64; Mo 1.18 8.11 12.62; Mo 0.75 5.44 12.63; Mo 5.73 3.75 12.63; Mo 5.27 1.07 12.62; Mo -1.14 10.25 12.65; Mo -1.56 7.55 12.63; Mo -1.87 4.85 12.63; Mo 3.03 3.27 12.62; Mo 2.67 0.53 12.64; Mo -3.83 9.70 12.62; Mo 8.78 6.96 12.63; Mo 8.35 4.29 12.62; Mo 0.39 2.71 12.62; Mo 0.00 0.01 12.64; Mo 6.50 9.13 12.62; Mo 10.68 2.15 12.65"}, "notes_on_the_results": {"doubts": ["By r²SCAN+rVV10 at 250 °C a lone molecule is about 10^2 times likelier to begin with another reaction (scission of one of its C–H bonds). So this form may be reached only by further steps, which weren't calculated."]}, "run_times": ["search for a layer's packing with the learned potential PET-MAD and D3(BJ), 16 runs (92 to 152 atoms): 190 to 513 s each on 32 vCPUs (AMD EPYC, Intel Xeon).", "r²SCAN+rVV10 relaxation, with the learned potential PET-MAD choosing the steps, 3 runs (88 to 128 atoms): 96 to 248 s each on 16 vCPUs (AMD EPYC, Intel Xeon).", "r²SCAN+rVV10 single point, with a search for lower electronic states, 17 runs (88 to 148 atoms): 768 to 2,871 s each on 16 vCPUs (AMD EPYC, Intel Xeon).", "anneals by molecular dynamics, and relaxations with a learned potential, and not DFT, 12 runs (92 to 148 atoms): 129 to 257 s each on one shared H100.", "r²SCAN+rVV10 start of a relaxation, with the learned potential PET-MAD choosing the steps, 58 runs (92 to 148 atoms): 106 to 1,357 s each on 16 vCPUs (AMD EPYC, Intel Xeon).", "r²SCAN+rVV10 relaxation of a molecule in the DFT code, with the learned potential PET-MAD choosing the steps, 2 runs (2 to 5 atoms): 11 to 34 s each on 8 vCPUs (AMD EPYC).", "r²SCAN+rVV10 single point of a molecule in the DFT code, with a search for lower electronic states, 2 runs (2 to 5 atoms): 18 to 20 s each on 8 vCPUs (AMD EPYC).", "search for a layer's weakest molecule with the learned potential PET-MAD and D3(BJ) (132 atoms): 39 s on 16 vCPUs (AMD EPYC).", "rev-vdW-DF2 single point, with a search for lower electronic states, 11 runs (88 to 136 atoms): 358 to 1,793 s each on 16 vCPUs (AMD EPYC, Intel Xeon).", "optB88-vdW single point, with a search for lower electronic states, 11 runs (88 to 136 atoms): 506 to 1,480 s each on 16 vCPUs (AMD EPYC, Intel Xeon).", "RPBE single point, with a search for lower electronic states, 11 runs (88 to 136 atoms): 357 to 1,423 s each on 16 vCPUs (AMD EPYC, Intel Xeon).", "rev-vdW-DF2 single point of a molecule in the DFT code, with a search for lower electronic states, 2 runs (2 to 5 atoms): 16 to 18 s each on 8 vCPUs (AMD EPYC).", "optB88-vdW single point of a molecule in the DFT code, with a search for lower electronic states, 2 runs (2 to 5 atoms): 16 to 17 s each on 8 vCPUs (AMD EPYC).", "RPBE single point of a molecule in the DFT code, with a search for lower electronic states, 2 runs (2 to 5 atoms): 9 s each on 8 vCPUs (AMD EPYC).", "r²SCAN+rVV10 single point, with a search for lower electronic states (132 atoms): 2,153 s on 32 vCPUs (Intel Xeon)."]}